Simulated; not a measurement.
{"formula": "Ag3MnF8", "space_group": "C222", "property": "electric field gradients and quadrupole couplings", "method": {"name": "r²SCAN+U (U = 1.7 eV on Mn)", "program": "dft", "known_error": "In our tests on 74 crystals, none a known magnet or with a U, 83 quadrupole couplings lay typically 10% from the measured ones, but small ones can be far off, and in four salts with nearly degenerate d orbitals Fe's Mössbauer splittings were mostly 1.6 to 3 times too large."}, "notes": ["The gradients are for atoms at rest. Vzz is the tensor's principal value of largest size. A coupling is the size of eQVzz/h, for the isotope's tabulated quadrupole moment Q (Stone, IAEA, INDC(NDS)-0833, 2021). A site's number counts its element's sites in the structure's order.", "The gradients are those of the magnetic state, whose order, uneven filling of the orbitals or slight distortion can give a site a gradient or an asymmetry that the structure's symmetry forbids. Where it makes a site's atoms differ, the largest is given. An NQR line leaves out the hyperfine field of that order, which would split it.", "The remaining notes are on the crystal's structure and ground state.", "r²SCAN+U can choose the wrong magnetic order, or give one to a crystal that really has none."], "caution": "Some of these results are doubtful; see the notes after them.", "values": {"sites": {"Ag1": {"Vzz_1e21_V_per_m2": -1.72, "asymmetry": 0.87}, "Ag2": {"Vzz_1e21_V_per_m2": 2.49, "asymmetry": 0.35}, "Mn": {"Vzz_1e21_V_per_m2": 2.97, "asymmetry": 0.1, "Vzz_axis": "along b (towards a neighbouring F)", "isotope": "55Mn", "quadrupole_coupling_size_MHz": 23.7, "highest_NQR_line_MHz": 7.11}, "F1": {"Vzz_1e21_V_per_m2": -11.2, "asymmetry": 0.45}, "F2": {"Vzz_1e21_V_per_m2": 11.5, "asymmetry": 0.83}, "F3": {"Vzz_1e21_V_per_m2": 12.4, "asymmetry": 0.05}}}, "structure": {"cell": {"a": 5.555, "b": 10.588, "c": 6.802}, "sites": [["Ag", "2a", 0, 0, 0], ["Ag", "4k", 0.25, 0.25, 0.7555], ["Mn", "2d", 0, 0, 0.5], ["F", "4g", 0, 0.2033, 0], ["F", "4h", 0, 0.174, 0.5], ["F", "8l", 0.2271, 0.0059, 0.6901]], "relaxed_in": "r²SCAN+U (U = 1.7 eV on Mn)", "starting_structure": "a calculated one from the Alexandria database"}, "ground_state": {"method": "r²SCAN+U", "program": "dft", "energy_above_hull_meV_per_atom": 75, "magnetic_order": "ferrimagnetic"}, "notes_on_the_results": {"notes": ["By Löwdin's projections, Mn's d orbitals hold 4.77 electrons, and dxy + dx²−y² − (dxz + dyz)/2 − dz² is +0.03, with z along the axis of Vzz. These counts move charge from anions to cations, so they compare only between sites with like neighbours, and to about 0.03 electron. A positive imbalance makes Vzz more positive, but uneven p orbitals, which aren't counted, often outweigh it.", "At Ag1, Ag2, F1, F2 and F3, a coarser mesh of k-points may change the gradient by up to a quarter, or by 0.04 × 10²¹ V/m² where it is small.", "Where the asymmetry is near 1, Vzz's sign and axis say little.", "The remaining notes are on the crystal's structure and ground state.", "The crystal lies 75 meV per atom above another structure of this formula, one built by analogy with a form of Cd₃MnF₈, in space group R-3.", "The electrons with a U may settle in several states, and this is the lowest that a search found in this cell.", "The crystal comes out as a metal with its U, which suits insulators: a U favours moments, and an order of charges or orbitals that would open a gap can be missed."]}, "run_times": {"this_property": ["r²SCAN+U single point with electric field gradients, 2 runs (12 atoms, spin-polarised): 55 s (480 k-points) and 87 s (960 k-points) on 16 vCPUs (AMD EPYC).", "r²SCAN+U single point (12 atoms, 480 k-points, spin-polarised): 60 s on 16 vCPUs (AMD EPYC).", "Together these used 54 vCPU-minutes."]}}